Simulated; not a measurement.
{"formula": "Ba5Pt2O9(O2)", "space_group": "C2/c", "property": "band gap and magnetic moments under pressure", "method": {"name": "r²SCAN, from cells of slightly less and more volume with the shape and atoms relaxed, at 0 K", "program": "dft", "known_error": "In our tests of r²SCAN on nine mostly stiff crystals without moments, the gap's dE/d ln V was on average 1.0 eV from the measured one and its dE/dP 7 meV per GPa, though a soft crystal's error per GPa can be many times that, and those tests say nothing of a magnet's slopes."}, "notes": ["The slopes leave out spin–orbit coupling, which can change them.", "The remaining notes are on the crystal's structure and ground state.", "r²SCAN can choose the wrong magnetic order, or give one to a crystal that really has none."], "caution": "Some of these results are doubtful; see the notes after them.", "structure": {"cell": {"a": 5.983, "b": 10.27, "c": 18.294, "beta": 90.39}, "sites": [["Ba", "4e", 0, 0.1676, 0.25], ["Ba", "8f", 0.0026, 0.5019, 0.1367], ["Ba", "8f", 0.0022, 0.1668, 0.4845], ["Pt", "8f", 0.0051, 0.1652, 0.6743], ["O", "4e", 0, 0.6867, 0.25], ["O", "8f", 0.0033, 0.0059, 0.6193], ["O", "8f", 0.1068, 0.4645, 0.4994], ["O", "8f", 0.223, 0.0942, 0.7527], ["O", "8f", 0.2241, 0.2431, 0.891], ["O", "8f", 0.2401, 0.2472, 0.6198]], "relaxed_in": "r²SCAN", "starting_structure": "a guess, made by putting other elements into another crystal's structure, and relaxing or resizing it with learned potentials"}, "values": {"gap_slope_with_pressure_meV_per_GPa": -0.2, "gap_slope_with_log_volume_eV": 0.02, "least_direct_gap_slope_with_log_volume_eV": -0.04, "log_moment_slope_with_log_volume": 0.29, "hydrostatic_bulk_modulus_GPa": 86.8}, "ground_state": {"method": "r²SCAN", "program": "dft", "energy_above_hull_meV_per_atom": 3, "band_gap_eV": 0.08, "band_gap_with_spin_orbit_eV": 0.07, "magnetic_order": "antiferromagnetic", "kind_of_order_is_decided_in_this_method": false}, "notes_on_the_results": {"notes": ["With 1% less and more volume (steps of 0.01 in ln V), and the shape and atoms relaxed, in the same magnetic order, the pressure changes by +0.89 and −0.85 GPa, which is a bulk modulus of 86.8 GPa. Each 1% of volume changes a by 0.40%, b by 0.45% and c by 0.15%, and the angles too.", "The r²SCAN gap changes by 0 meV when squeezed and by 0 meV when stretched, so dE/d ln V is 0.02 eV and dE/dP is −0.2 meV per GPa.", "The least direct gap changes by 0 meV when squeezed and by −1 meV when stretched, so its dE/d ln V is −0.04 eV and its dE/dP is 0.5 meV per GPa.", "The integral of the spin density's size, which is 0.11 μB per atom, changes by −0.32% when squeezed and by +0.27% when stretched, so d ln m/d ln V is 0.29.", "A slope of under 1 eV in the volume is within the method's error, so even its sign is unsure.", "The remaining notes are on the crystal's structure and ground state.", "The magnetic order is undecided, since the lowest states are too close to rank with confidence.", "The ground state's band edges weren't searched for again with spin–orbit coupling, so its gap with that may be too wide.", "In r²SCAN, a gap as narrow as this crystal's is often half the real one, or less.", "The moments vanish in a run with spin–orbit coupling, so the magnetic order that is given may exist only without it."]}, "run_times": {"this_property": ["r²SCAN relaxation in a fixed cell, 7 runs (72 atoms, 84 k-points, spin-polarised): from 2.0 min (1 step) to 5.9 min (6 steps) on 16 vCPUs, summing to 26 min.", "r²SCAN single point with band energies, 3 runs (72 atoms, 84 k-points, bands at 68 k-points, spin-polarised): 3.6 to 4.3 min each on 16 vCPUs, summing to 12 min.", "Together these used 9.9 vCPU-hours."]}}